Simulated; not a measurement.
{"formula": "RbF", "space_group": "Fm-3m", "property": "sound speeds, the Debye temperature, and rough estimates of the thermal conductivity", "method": {"name": "Christoffel's equation for sound, starting from the crystal as relaxed in PBE+D3", "program": "dft", "run_in": "PBE+D3", "by_quantity": ["Debye temperature, longitudinal speed of sound, transverse speed of sound: PBE+D3, from the elastic constants"], "in_general": "The elastic constants, from strained cells in the ground state's own method, give the speeds and the Debye temperature. Cahill's model gives the conductivity of a glass, and Slack's formula a rough one for the crystal, with no scattering calculated and the anharmonicity guessed from Poisson's ratio. In our test on 51 measured crystals, with r²SCAN's elastic constants, Slack's was typically off by a factor of 2.6, either way. The ground state's own program gives the stresses. Our own scripts fit the elastic constants to them, and apply the published formulas."}, "values": {"longitudinal_sound_speed_of_a_polycrystal_in_km/s": 3.48, "shear_sound_speed_of_a_polycrystal_in_km/s": 1.92, "Debye_mean_of_the_sound_speeds_in_km/s": 2.1, "highest_sound_speed_in_any_direction_in_km/s": 3.89, "lowest_sound_speed_in_any_direction_in_km/s": 1.62, "acoustic_impedance_of_a_polycrystal_in_MRayl": 13.2, "Debye_temperature_from_the_elastic_constants_in_K": 221, "least_lattice_thermal_conductivity_at_300_K_by_Cahill's_model_in_W/(m_K)": 0.49, "lattice_thermal_conductivity_at_300_K_by_Slack's_formula_in_W/(m_K)": 3.8}, "structure": {"cell": {"a": 5.671}, "sites": [["Rb", "4a", 0, 0, 0], ["F", "4b", 0.5, 0.5, 0.5]], "relaxed_in": "PBE+D3", "starting_structure": "a measured one from the Crystallography Open Database"}, "notes_on_the_results": {"notes": ["Sound, from the elastic constants by the DFT code's PBE+D3: in a polycrystal 3.48 km/s lengthwise and 1.92 in shear, from a bulk modulus of 27.3 GPa, a shear modulus of 14.0 GPa and a density of 3.80 g/cm³. Its acoustic impedance is 13.2 MRayl.", "The three waves' speeds in km/s are 3.89, 1.62 and 1.62 along a. Over all directions they range from 1.62 to 3.89.", "Debye temperature: 221 K, from a mean speed of 2.10 km/s, which is over the single crystal's directions and weights the slowest waves most.", "Cahill's model gives 0.49 W/(m K) at 300 K for the conductivity that its lattice would have as a glass, which is roughly the least that it could have.", "Slack's formula gives 3.8 W/(m K) at 300 K, for 2 atoms in the primitive cell and a Grüneisen parameter of 1.67, which is only guessed from Poisson's ratio, 0.28. No scattering of phonons was calculated."]}, "run_times": {"this_calculation": ["PBE+D3 relaxation in a fixed cell for the elastic constants, 2 runs (2 atoms, 7×7×7 k-mesh, 1 step): 1 s each on 4 vCPUs."]}}